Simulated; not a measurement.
{"formula": "In5SnSb3Te", "space_group": "P1", "property": "surface energy and work function", "of": {"face": "(1 -1 1)", "terminations": ["5 In, with SnSb3Te at 0.95 Å beneath it as cut", "SnSb3Te, with 5 In at 0.95 Å beneath it as cut"]}, "method": {"name": "r²SCAN+rVV10 on a slab", "program": "dft", "known_error": "In our r²SCAN tests, work functions were 0.2 eV too low on average and up to 0.7 (37 faces of 16 crystals), and five elements' mean surface energies within 21% of measurement; compounds' are untested."}, "notes": ["The surface stress is rough: in our test on one face of a metal, it went from 0.8 to 1.9 N/m with the mesh and the thickness.", "The cut breaks 3.2 In–Sb (2.82 to 2.83 Å), 1.1 In–Sn (2.78 Å) and 1.1 In–Te (2.94 Å) bonds per nm², for the two new faces together.", "The slab's two sides differ, so its energy and stress are their means, and any pair of numbers is in the order of the terminations.", "The slab is bare and stoichiometric. A learned potential (PET-OMat) chose its cut and starting positions, from which r²SCAN+rVV10 relaxed it, with its middle held. A reconstruction may have been missed, and no other thickness was tried.", "The values leave out spin–orbit coupling.", "The remaining notes are on the crystal's structure and ground state.", "Without spin–orbit coupling, a narrow gap in r²SCAN+rVV10 of a compound of Sb, Te, Hg or Tl can be too wide as well as too narrow."], "caution": "Some of these results are doubtful; see the notes after them.", "structure": {"cell": {"a": 6.549, "b": 8.034, "c": 8.017, "alpha": 80.25, "beta": 65.87, "gamma": 65.92}, "sites": [["In", "1a", 0, 0, 0], ["In", "1a", 0.1793, 0.4049, 0.201], ["In", "1a", 0.3926, 0.8074, 0.385], ["In", "1a", 0.602, 0.1951, 0.5753], ["In", "1a", 0.7985, 0.6151, 0.7836], ["Sn", "1a", 0.0499, 0.1037, 0.2897], ["Sb", "1a", 0.2497, 0.5044, 0.49], ["Sb", "1a", 0.4368, 0.9036, 0.6896], ["Sb", "1a", 0.8452, 0.704, 0.0877], ["Te", "1a", 0.642, 0.3071, 0.8876]], "relaxed_in": "r²SCAN+rVV10", "starting_structure": "a calculated one from the Materials Project", "slab": {"atoms": 30, "thickness_A": 11.3, "surface_cell": {"a": 8.02, "b": 12.26, "gamma": 71.0}}}, "values": {"mean_surface_energy_J_per_m2": 0.66, "work_function_eV": [3.35, 5.2], "mean_tensile_surface_stress_averaged_over_directions_N_per_m": 0.3, "outer_atoms_move_out_from_slab_middle_A": [{"In": {"least": -0.65, "greatest": 1.17}}, {"Sb": 0.26, "Te": -0.01, "Sn": -0.75}]}, "ground_state": {"method": "r²SCAN+rVV10", "program": "dft", "energy_above_hull_meV_per_atom": 10, "magnetic_order": "none"}, "notes_on_the_results": {"notes": ["Relaxing moves In atoms by up to 1.2 Å, so the values are of a face that has rearranged, and may no longer end as it was cut.", "Another cut of this face gives 0.73 J/m², as the mean of its two sides."]}, "run_times": {"this_property": ["The learned potential PET-OMat, first guess at the structure, which DFT may not use (10 atoms): 9 s on 4 vCPUs (Intel Xeon).", "The learned potential PET-OMat, screening and relaxations of candidate slabs, 3 runs (at most 112 atoms): from 59 s (1 face) to 3.0 min (18 faces) on 16 vCPUs, summing to 5.2 min.", "r²SCAN+rVV10 relaxation in a fixed cell (50 atoms, 10 k-points, cell with vacuum, 5 steps): 7 s on one H100 GPU.", "r²SCAN+rVV10 relaxation in a fixed cell, 4 runs (cell with vacuum): from 95 s (30 atoms, 15 k-points, 7 steps) to 3.5 min (40 atoms, 18 k-points, 7 steps) on 16 vCPUs (AMD EPYC), summing to 8.4 min.", "r²SCAN+rVV10 single point (50 atoms, 21 k-points, cell with vacuum): 7 s on one H100 GPU.", "r²SCAN+rVV10 single point (10 atoms, 609 k-points): 4.3 min on 4 vCPUs (Intel Xeon Platinum 8488C).", "r²SCAN+rVV10 single point, 7 runs: from 56 s (10 atoms, 567 k-points) to 4.4 min (20 atoms, 324 k-points) on 16 vCPUs, summing to 15 min.", "r²SCAN+rVV10 single point with band energies, 3 runs (cell with vacuum): from 1.8 min (20 atoms, 63 k-points, bands at 20 k-points) to 4.6 min (50 atoms, 21 k-points, bands at 11 k-points) on 16 vCPUs, summing to 11 min.", "Together these used 11 vCPU-hours and 15 s of an H100.", "These runs were for 5 cuts of its faces together."]}}